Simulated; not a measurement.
{"formula": "SrCuScSe3", "space_group": "P2_1/m", "property": "elastic stiffness", "method": {"name": "r²SCAN, from the stresses under strains of about 1% with the atoms relaxed, at 0 K", "program": "dft", "known_error": "In our tests of r²SCAN on semiconductors and insulators without moments, the bulk modulus was typically 6% from the measured one (167 crystals), and the shear modulus 4%, mostly too high (57)."}, "notes": ["The constants are the independent ones, in Voigt's notation, with x along a and y in the plane of a and b.", "The first three moduli are a polycrystal's, as Hill's means of Reuss's and Voigt's bounds, and they give the sound speeds and the Debye temperature. The hydrostatic bulk modulus is a single crystal's, in the limit of zero pressure. The minimum conductivity is Cahill's estimate of what vibrations alone would carry in the same solid fully disordered, at high temperature, and isn't the crystal's.", "An elastically stable crystal can still have unstable vibrations.", "The remaining notes are on the crystal's structure and ground state.", "r²SCAN puts Cu's and Ag's filled d levels too high, so such a compound's gap is typically 0.6 to 1.1 eV too narrow, and can close."], "caution": "The crystal's structure or ground state is in some doubt; see the notes after the results.", "values": {"bulk_modulus_GPa": 54.6, "shear_modulus_GPa": 31.3, "young_modulus_GPa": 78.9, "poisson_ratio": 0.26, "elastically_stable": true, "elastic_constants_GPa": {"C11": 73.9, "C12": 32.5, "C13": 41.0, "C22": 122, "C23": 29.5, "C33": 95.1, "C44": 30.3, "C55": 28.3, "C66": 42.9, "C15": -5.3, "C25": -1.2, "C35": 4.6, "C46": -0.5}, "density_g_per_cm3": 5.09, "hydrostatic_bulk_modulus_GPa": 53.9, "bulk_modulus_bounds_GPa": [53.9, 55.2], "shear_modulus_bounds_GPa": [29.9, 32.8], "universal_anisotropy_index": 0.53, "bulk_over_shear_modulus": 1.74, "young_moduli_along_x_y_z_GPa": [51.1, 106, 69.2], "linear_compressibilities_along_x_y_z_per_TPa": [8.61, 4.62, 5.32], "longitudinal_sound_speed_km_per_s": 4.35, "transverse_sound_speed_km_per_s": 2.48, "mean_sound_speed_km_per_s": 2.76, "debye_temperature_K": 286, "minimum_lattice_thermal_conductivity_W_per_m_K": 0.63}, "structure": {"cell": {"a": 8.25, "b": 3.975, "c": 8.936, "beta": 105.5}, "sites": [["Sr", "2e", 0.1986, 0.25, 0.2465], ["Cu", "2e", 0.0796, 0.25, 0.5853], ["Sc", "2e", 0.676, 0.25, 0.1618], ["Se", "2e", 0.1067, 0.25, 0.8649], ["Se", "2e", 0.5533, 0.25, 0.8432], ["Se", "2e", 0.7656, 0.25, 0.4726]], "relaxed_in": "r²SCAN", "starting_structure": "a calculated one from the Open Quantum Materials Database"}, "ground_state": {"method": "r²SCAN", "program": "dft", "energy_above_hull_meV_per_atom": 6, "magnetic_order": "none"}, "notes_on_the_results": {"notes": ["The remaining notes are on the crystal's structure and ground state.", "The crystal lies 6 meV per atom above another structure of this formula, one from OQMD in space group Cmcm."]}, "run_times": {"this_property": ["r²SCAN relaxation in a fixed cell for the elastic constants, 9 runs (12 atoms, 192 k-points): from 14 s (2 steps) to 53 s (5 steps) on 16 vCPUs (AMD EPYC), summing to 5.0 min."]}}